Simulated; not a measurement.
{"subject": "A step of wet etching: the Si–N bond of SiF₃–NHCH₃, attacked in water by H₃PO₄, with 3 further water molecules", "context": "The cluster is a free molecule that stands for one site of SiCN, with no lattice to hold it. The etchant is met in hot phosphoric acid. Clusters and etchants are crossed systematically, so this needn't be a workable etch, and one step's rate isn't a film's etch rate.", "cluster_smiles": "C[NH:2][Si:1](F)(F)F", "etchant_smiles": "[OH:3]P(O)(O)=O", "numbered_atoms": "1 is the centre, 2 leaves it, and 3 or an atom like it attacks. Protons on N, O, S and halogens are free to move, so the names are of the starting forms.", "total_charge": 0, "method": {"search": "A learned potential (OrbMol-v2), with a correction for the solvent that we fitted to DFT, searched at random for the complexes, intermediates and saddles, with protons passing directly or by way of the other molecules. It kept only paths on which the named etchant breaks the named bond, though a water may bind the centre too, and which leave the cluster's other bonds whole. So an attack by another of the molecules, on another bond or on a capping group may be faster. Most of that search ran on a quicker network that we taught to copy the potential, which then refined the lowest. All structures are closed shells, so no path by way of radicals, or of the solid's own electrons and holes, was searched.", "structures_and_vibrations": "B3LYP-D4 in PySCF, in a C-PCM continuum of water with SMD's radii (but at least 2 Å for metals), then converged the lowest candidates, followed each saddle downhill to both its ends by relaxations in short steps, and gave the vibrations, by differences of its forces. Its basis is def2-SVP on H to F, and def2-TZVP on heavier atoms without the main groups' f functions, with diffuse functions on N, chalcogens and halogens. Every structure, vibration and energy here is from DFT or beyond. ", "energies": "Final energies are single points by PySCF, in the def2-TZVPD basis with density fitting, in SMD's continuum of water at 25 °C, with SMD18's radii for Br and I and at least 2 Å for each metal. Elements past Kr have def2's scalar-relativistic core potentials, and there is no other relativity, no spin–orbit coupling and no counterpoise correction. The second continuum is C-PCM, with 1.2 times the van der Waals radii (1.32 Å for H, and at least 2.4 Å for metals) and no surface tensions. The values in a vacuum are on the same structures. There most ions with two or more negative charges don't bind their last electrons, which only the basis holds in. CCSD(T) is a composite estimate of its basis limit in a vacuum, with ωB97M-V's solvation energy added: Hartree–Fock in quadruple zeta, MP2's correlation extrapolated from triple and quadruple zeta (both by PySCF), and Psi4's DLPNO-CCSD(T) less its local MP2 in triple zeta, with its normal cut-offs, but for a tight one on pairs and looser ones on triples. The bases are jun-cc-pV(n+d)Z for H, B to F and Al to Cl, cc-pwCVnZ for the d block, and aug-cc-pwCVnZ less its highest diffuse shell for the heavier p block, with core potentials from Cu on. The d block's outer cores and the heavier p block's d shells are correlated, and other cores are frozen. On 14 small reactions of ours, the local approximation was 0.014 eV (0.6% of their mean size) from canonical CCSD(T) on average, and at most 0.04 eV (3%), and bound every complex a little too weakly.", "charges_and_bond_orders": "Charges, Wiberg's bond orders (both in intrinsic atomic orbitals) and frontier levels are ωB97M-V's in SMD. Atoms are numbered by their lines in that point's own structure, and angles are in degrees.", "free_energies": "A free energy adds to each method's energy the zero-point and thermal terms of a rigid rotor and harmonic oscillator, with Grimme's free-rotor entropy for soft modes, at 1 mol/L. Each state is the lowest arrangement that was found for it, with no symmetry number or entropy of conformers, so values are for one bond. Changes of conformer and of hydrogen bonds, the moves of protons away from an intermediate's centre or within the reactants' and products' complexes, and a metal's uptake of water are all taken to be fast.", "barriers_and_rates": "The barrier is the largest rise in free energy along the path, from the separate reactants, their complex, or any intermediate that is reached before that rise's top. B3LYP-D4, with estimated thermal terms, judges which minima off the path are so reached. But where such a minimum seemed deep enough to raise the barrier, and its way in lay within about 30 kJ/mol of that top, ωB97M-V at 25 °C settles it for all methods. Every method's barrier is along the path that is lowest by ωB97M-V, which needn't be its own lowest. Rates are Eyring's, with no tunnelling or recrossing. The continuum is that of pure water at 25 °C at every temperature, which is a rough stand-in for a hot or concentrated bath, and its own entropy is counted in the energy. Bringing molecules together costs a gas's entropy here, so a barrier from the separate reactants probably grows too fast with temperature, by roughly 15 kJ/mol in 100 K, and these rates give no reliable activation energy."}, "known_errors": "These calculations missed their check against measurements, in every method. On 31 measured rates of molecules in water, ωB97M-V's barriers are 13 kJ/mol (17%) off on average, which is over a hundredfold in rate. It orders 49 of 53 clearly different pairs of molecules' rates rightly, but its differences are about as far off as the measured ones are large. Against 19 etch rates of Si, Ge and their compounds, each taken as one site's barrier, it's 27 kJ/mol (30%) off, and orders only 16 of 21 clear pairs rightly, so it doesn't predict selectivities. Its 22 activation energies are 30 kJ/mol (51%) too low on average. No molecule tested an oxidation, fluoride's attack on Si, or any bond of Si or Ge but Si–O, and nothing tested HfO₂, ZrO₂, a low-k film or any III–V compound but AlN. For Si–N bonds, ωB97M-V's barriers are 38 kJ/mol (40%) too low on average against six etch rates of silicon nitride, and they wrongly make it faster than silica in dilute HF. In our own tests, three new searches in place of the one, with an earlier and less thorough way of following them up, moved 102 barriers by 4 kJ/mol (6%) on average, 13 of them by over 10, and by at most 26. Converging and vibrating the structures again in a triple-zeta basis on every atom moved 21 smaller cases' barriers by 1.2 kJ/mol (1.4%) on average, and by at most 4. The forces leave out the grid's response. Adding it, on a finer grid, moved 34 structures' free energies by 0.3 kJ/mol on average (0.4% of a typical barrier), and by at most 3.", "separate_reactants": {"about": "The zero of every level is the cluster alone at 1 mol/L, and the etchant together with its waters at 1 mol/L, each in the continuum.", "cluster": {"centre": "Si3", "centre's_charge": 2.08, "centre's_neighbours": [{"atoms": "Si3–N2", "group": "NH(C), which leaves", "length_ang": 1.656, "bond_order": 0.89, "charge": -0.91, "hydrogen_bonds_accepted": 0}, {"atoms": "Si3–F4", "group": "F", "length_ang": 1.6, "bond_order": 0.64, "charge": -0.58, "hydrogen_bonds_accepted": 0, "angle_from_the_leaving_atom": 117}, {"atoms": "Si3–F5", "group": "F", "length_ang": 1.595, "bond_order": 0.65, "charge": -0.58, "hydrogen_bonds_accepted": 0, "angle_from_the_leaving_atom": 113}, {"atoms": "Si3–F6", "group": "F", "length_ang": 1.592, "bond_order": 0.65, "charge": -0.57, "hydrogen_bonds_accepted": 0, "angle_from_the_leaving_atom": 111}], "highest_filled_eV": -9.917, "lowest_empty_eV": 0.813}, "etchant_with_its_waters": {"molecules": "H₃PO₄ + 3 H₂O", "highest_filled_eV": -11.023, "imaginary_modes_counted_as_real_per_cm": ["14i"]}}, "mechanism": "associative: the centre takes a new group, and the bond breaks afterwards", "lowest_path_found": [{"point": "the reactants' complex", "molecules": "SiCH₄NF₃ + H₃PO₄ + 3 H₂O", "free_energy_at_25_C_kJ_per_mol": {"ωB97M-V": 32.5, "PBE0-D3(BJ)": 25.9, "r²SCAN-D4": 24.2, "LC-ωPBE-D3(BJ)": 31.8, "ωB97M-V in C-PCM": 32.0}, "energy_without_thermal_terms_by_ωB97M-V_kJ_per_mol": -29.2, "centre": "Si3", "centre's_charge": 2.07, "centre's_neighbours": [{"atoms": "Si3–N2", "group": "NH(C), which leaves", "length_ang": 1.669, "bond_order": 0.85, "charge": -0.9, "hydrogen_bonds_accepted": 1}, {"atoms": "Si3–F4", "group": "F", "length_ang": 1.59, "bond_order": 0.66, "charge": -0.57, "hydrogen_bonds_accepted": 0, "angle_from_the_leaving_atom": 111}, {"atoms": "Si3–F5", "group": "F", "length_ang": 1.592, "bond_order": 0.66, "charge": -0.57, "hydrogen_bonds_accepted": 0, "angle_from_the_leaving_atom": 111}, {"atoms": "Si3–F6", "group": "F", "length_ang": 1.597, "bond_order": 0.65, "charge": -0.57, "hydrogen_bonds_accepted": 0, "angle_from_the_leaving_atom": 118}]}, {"point": "held point 1", "what": "No lower saddle was found for this part, in which Si3–O11 forms. In its place this is the structure relaxed with Si3–O11 held apart, from which DFT falls to the bonded side when it's let go.", "force_left_on_that_bond_eV_per_ang": 0.04, "free_energy_at_25_C_kJ_per_mol": {"ωB97M-V": 34.1, "PBE0-D3(BJ)": 28.9, "r²SCAN-D4": 26.7, "LC-ωPBE-D3(BJ)": 35.3, "ωB97M-V in C-PCM": 29.0}, "energy_without_thermal_terms_by_ωB97M-V_kJ_per_mol": -23.7, "centre": "Si3", "centre's_charge": 2.08, "centre's_neighbours": [{"atoms": "Si3–N2", "group": "NH(C), which leaves", "length_ang": 1.67, "bond_order": 0.85, "charge": -0.9, "hydrogen_bonds_accepted": 1}, {"atoms": "Si3–F4", "group": "F", "length_ang": 1.594, "bond_order": 0.65, "charge": -0.57, "hydrogen_bonds_accepted": 0, "angle_from_the_leaving_atom": 117}, {"atoms": "Si3–F5", "group": "F", "length_ang": 1.589, "bond_order": 0.66, "charge": -0.57, "hydrogen_bonds_accepted": 0, "angle_from_the_leaving_atom": 111}, {"atoms": "Si3–F6", "group": "F", "length_ang": 1.599, "bond_order": 0.64, "charge": -0.56, "hydrogen_bonds_accepted": 1, "angle_from_the_leaving_atom": 112}, {"atoms": "Si3–O11", "group": "O(P)", "length_ang": 3.369, "bond_order": 0, "charge": -1.03, "hydrogen_bonds_accepted": 2, "angle_from_the_leaving_atom": 60}]}, {"point": "intermediate 1", "what": "an adduct", "molecules": "SiCH₇PNO₄F₃ + 3 H₂O", "free_energy_at_25_C_kJ_per_mol": {"ωB97M-V": 14.3, "PBE0-D3(BJ)": 10.1, "r²SCAN-D4": 3.1, "LC-ωPBE-D3(BJ)": 10.3, "ωB97M-V in C-PCM": 11.9}, "energy_without_thermal_terms_by_ωB97M-V_kJ_per_mol": -45.2, "centre": "Si3", "centre's_charge": 1.97, "centre's_neighbours": [{"atoms": "Si3–N2", "group": "NH(C), which leaves", "length_ang": 1.729, "bond_order": 0.76, "charge": -0.86, "hydrogen_bonds_accepted": 1}, {"atoms": "Si3–F4", "group": "F", "length_ang": 1.638, "bond_order": 0.6, "charge": -0.6, "hydrogen_bonds_accepted": 0, "angle_from_the_leaving_atom": 126}, {"atoms": "Si3–F5", "group": "F", "length_ang": 1.688, "bond_order": 0.52, "charge": -0.65, "hydrogen_bonds_accepted": 0, "angle_from_the_leaving_atom": 91}, {"atoms": "Si3–F6", "group": "F", "length_ang": 1.714, "bond_order": 0.48, "charge": -0.62, "hydrogen_bonds_accepted": 1, "angle_from_the_leaving_atom": 91}, {"atoms": "Si3–O11", "group": "O(P)", "length_ang": 1.716, "bond_order": 0.57, "charge": -0.96, "hydrogen_bonds_accepted": 0, "angle_from_the_leaving_atom": 121}]}, {"point": "saddle 1", "what": "Between the two ends of its descents, H21 moves from O12 to N2 and H23 moves from O13 to O12.", "unstable_mode_per_cm": "521i", "that_mode_mostly_changes": ["O12–H23", "O13–H23"], "free_energy_at_25_C_kJ_per_mol": {"ωB97M-V": 18.5, "PBE0-D3(BJ)": 11.9, "r²SCAN-D4": 4.9, "LC-ωPBE-D3(BJ)": 12.6, "ωB97M-V in C-PCM": 23.0}, "energy_without_thermal_terms_by_ωB97M-V_kJ_per_mol": -43.1, "centre": "Si3", "centre's_charge": 1.97, "centre's_neighbours": [{"atoms": "Si3–N2", "group": "NH(C), which leaves", "length_ang": 1.736, "bond_order": 0.73, "charge": -0.84, "hydrogen_bonds_accepted": 1}, {"atoms": "Si3–F4", "group": "F", "length_ang": 1.69, "bond_order": 0.52, "charge": -0.64, "hydrogen_bonds_accepted": 0, "angle_from_the_leaving_atom": 91}, {"atoms": "Si3–F5", "group": "F", "length_ang": 1.64, "bond_order": 0.59, "charge": -0.6, "hydrogen_bonds_accepted": 0, "angle_from_the_leaving_atom": 122}, {"atoms": "Si3–F6", "group": "F", "length_ang": 1.649, "bond_order": 0.58, "charge": -0.58, "hydrogen_bonds_accepted": 1, "angle_from_the_leaving_atom": 124}, {"atoms": "Si3–O10", "group": "O(P)", "length_ang": 1.778, "bond_order": 0.5, "charge": -0.98, "hydrogen_bonds_accepted": 0, "angle_from_the_leaving_atom": 91}], "other_changing_bonds": [{"atoms": "N2–H21", "length_ang": 1.665, "bond_order": 0.16}, {"atoms": "O12–H21", "length_ang": 1.028, "bond_order": 0.67}, {"atoms": "O12–H23", "length_ang": 1.213, "bond_order": 0.41}, {"atoms": "O13–H23", "length_ang": 1.202, "bond_order": 0.42}]}, {"point": "intermediate 2", "what": "an adduct", "molecules": "SiCH₇PNO₄F₃ + 3 H₂O", "free_energy_at_25_C_kJ_per_mol": {"ωB97M-V": -46.7, "PBE0-D3(BJ)": -47.9, "r²SCAN-D4": -54.6, "LC-ωPBE-D3(BJ)": -48.6, "ωB97M-V in C-PCM": -47.5}, "energy_without_thermal_terms_by_ωB97M-V_kJ_per_mol": -122.7, "centre": "Si3", "centre's_charge": 2.02, "centre's_neighbours": [{"atoms": "Si3–N2", "group": "NH₂(C), which leaves", "length_ang": 1.923, "bond_order": 0.47, "charge": -0.64, "hydrogen_bonds_accepted": 0}, {"atoms": "Si3–F4", "group": "F", "length_ang": 1.622, "bond_order": 0.61, "charge": -0.59, "hydrogen_bonds_accepted": 0, "angle_from_the_leaving_atom": 88}, {"atoms": "Si3–F5", "group": "F", "length_ang": 1.681, "bond_order": 0.54, "charge": -0.6, "hydrogen_bonds_accepted": 1, "angle_from_the_leaving_atom": 176}, {"atoms": "Si3–F6", "group": "F", "length_ang": 1.626, "bond_order": 0.61, "charge": -0.59, "hydrogen_bonds_accepted": 0, "angle_from_the_leaving_atom": 87}, {"atoms": "Si3–O10", "group": "O(P)", "length_ang": 1.657, "bond_order": 0.65, "charge": -0.98, "hydrogen_bonds_accepted": 0, "angle_from_the_leaving_atom": 91}]}, {"point": "saddle 2", "what": "Between the two ends of its descents, Si3–O12 forms.", "unstable_mode_per_cm": "84i", "that_mode_mostly_changes": ["Si3–O12"], "free_energy_at_25_C_kJ_per_mol": {"ωB97M-V": -34.3, "PBE0-D3(BJ)": -27.6, "r²SCAN-D4": -37.4, "LC-ωPBE-D3(BJ)": -33.5, "ωB97M-V in C-PCM": -28.9}, "energy_without_thermal_terms_by_ωB97M-V_kJ_per_mol": -112.0, "centre": "Si3", "centre's_charge": 2.0, "centre's_neighbours": [{"atoms": "Si3–N2", "group": "NH₂(C), which leaves", "length_ang": 1.927, "bond_order": 0.47, "charge": -0.63, "hydrogen_bonds_accepted": 0}, {"atoms": "Si3–F4", "group": "F", "length_ang": 1.635, "bond_order": 0.6, "charge": -0.59, "hydrogen_bonds_accepted": 0, "angle_from_the_leaving_atom": 85}, {"atoms": "Si3–F5", "group": "F", "length_ang": 1.656, "bond_order": 0.58, "charge": -0.61, "hydrogen_bonds_accepted": 0, "angle_from_the_leaving_atom": 172}, {"atoms": "Si3–F6", "group": "F", "length_ang": 1.628, "bond_order": 0.59, "charge": -0.59, "hydrogen_bonds_accepted": 0, "angle_from_the_leaving_atom": 92}, {"atoms": "Si3–O10", "group": "O(P)", "length_ang": 1.674, "bond_order": 0.63, "charge": -0.98, "hydrogen_bonds_accepted": 0, "angle_from_the_leaving_atom": 87}, {"atoms": "Si3–O12", "group": "OH₂", "length_ang": 2.998, "bond_order": 0.06, "charge": -0.81, "hydrogen_bonds_accepted": 0, "angle_from_the_leaving_atom": 91}]}, {"point": "intermediate 3", "what": "an adduct", "molecules": "SiCH₉PNO₅F₃ + 2 H₂O", "free_energy_at_25_C_kJ_per_mol": {"ωB97M-V": -65.3, "PBE0-D3(BJ)": -58.8, "r²SCAN-D4": -70.2, "LC-ωPBE-D3(BJ)": -68.1, "ωB97M-V in C-PCM": -64.7}, "energy_without_thermal_terms_by_ωB97M-V_kJ_per_mol": -151.4, "centre": "Si3", "centre's_charge": 1.94, "centre's_neighbours": [{"atoms": "Si3–N2", "group": "NH₂(C), which leaves", "length_ang": 1.932, "bond_order": 0.46, "charge": -0.62, "hydrogen_bonds_accepted": 0}, {"atoms": "Si3–F4", "group": "F", "length_ang": 1.674, "bond_order": 0.53, "charge": -0.63, "hydrogen_bonds_accepted": 0, "angle_from_the_leaving_atom": 87}, {"atoms": "Si3–F5", "group": "F", "length_ang": 1.696, "bond_order": 0.52, "charge": -0.6, "hydrogen_bonds_accepted": 1, "angle_from_the_leaving_atom": 178}, {"atoms": "Si3–F6", "group": "F", "length_ang": 1.69, "bond_order": 0.52, "charge": -0.6, "hydrogen_bonds_accepted": 1, "angle_from_the_leaving_atom": 89}, {"atoms": "Si3–O10", "group": "O(P)", "length_ang": 1.739, "bond_order": 0.53, "charge": -0.98, "hydrogen_bonds_accepted": 0, "angle_from_the_leaving_atom": 90}, {"atoms": "Si3–O12", "group": "OH₂", "length_ang": 1.859, "bond_order": 0.42, "charge": -0.7, "hydrogen_bonds_accepted": 0, "angle_from_the_leaving_atom": 88}]}, {"point": "saddle 3", "what": "Between the two ends of its descents, H25 moves from O12 to O11.", "unstable_mode_per_cm": "423i", "that_mode_mostly_changes": ["O12–H25", "O11–H25"], "free_energy_at_25_C_kJ_per_mol": {"ωB97M-V": -62.6, "PBE0-D3(BJ)": -61.7, "r²SCAN-D4": -73.5, "LC-ωPBE-D3(BJ)": -69.9, "ωB97M-V in C-PCM": -60.4}, "energy_without_thermal_terms_by_ωB97M-V_kJ_per_mol": -136.1, "note": "By ωB97M-V, with the thermal terms, it lies under a neighbouring minimum, and so is no barrier from that side.", "centre": "Si3", "centre's_charge": 1.93, "centre's_neighbours": [{"atoms": "Si3–N2", "group": "NH₂(C), which leaves", "length_ang": 1.946, "bond_order": 0.44, "charge": -0.61, "hydrogen_bonds_accepted": 0}, {"atoms": "Si3–F4", "group": "F", "length_ang": 1.704, "bond_order": 0.51, "charge": -0.6, "hydrogen_bonds_accepted": 1, "angle_from_the_leaving_atom": 177}, {"atoms": "Si3–F5", "group": "F", "length_ang": 1.671, "bond_order": 0.53, "charge": -0.63, "hydrogen_bonds_accepted": 0, "angle_from_the_leaving_atom": 91}, {"atoms": "Si3–F6", "group": "F", "length_ang": 1.684, "bond_order": 0.52, "charge": -0.64, "hydrogen_bonds_accepted": 0, "angle_from_the_leaving_atom": 90}, {"atoms": "Si3–O9", "group": "O(P)", "length_ang": 1.812, "bond_order": 0.47, "charge": -0.98, "hydrogen_bonds_accepted": 0, "angle_from_the_leaving_atom": 87}, {"atoms": "Si3–O12", "group": "OH", "length_ang": 1.794, "bond_order": 0.51, "charge": -0.82, "hydrogen_bonds_accepted": 1, "angle_from_the_leaving_atom": 86}], "other_changing_bonds": [{"atoms": "O11–H25", "length_ang": 1.133, "bond_order": 0.49}, {"atoms": "O12–H25", "length_ang": 1.297, "bond_order": 0.34}]}, {"point": "intermediate 4", "what": "an adduct", "molecules": "SiCH₉PNO₅F₃ + 2 H₂O", "free_energy_at_25_C_kJ_per_mol": {"ωB97M-V": -62.1, "PBE0-D3(BJ)": -59.9, "r²SCAN-D4": -70.9, "LC-ωPBE-D3(BJ)": -68.3, "ωB97M-V in C-PCM": -60.9}, "energy_without_thermal_terms_by_ωB97M-V_kJ_per_mol": -136.6, "centre": "Si3", "centre's_charge": 1.93, "centre's_neighbours": [{"atoms": "Si3–N2", "group": "NH₂(C), which leaves", "length_ang": 1.948, "bond_order": 0.44, "charge": -0.61, "hydrogen_bonds_accepted": 0}, {"atoms": "Si3–F4", "group": "F", "length_ang": 1.707, "bond_order": 0.51, "charge": -0.6, "hydrogen_bonds_accepted": 1, "angle_from_the_leaving_atom": 177}, {"atoms": "Si3–F5", "group": "F", "length_ang": 1.675, "bond_order": 0.53, "charge": -0.63, "hydrogen_bonds_accepted": 0, "angle_from_the_leaving_atom": 91}, {"atoms": "Si3–F6", "group": "F", "length_ang": 1.687, "bond_order": 0.52, "charge": -0.64, "hydrogen_bonds_accepted": 0, "angle_from_the_leaving_atom": 90}, {"atoms": "Si3–O9", "group": "O(P)", "length_ang": 1.825, "bond_order": 0.46, "charge": -0.97, "hydrogen_bonds_accepted": 0, "angle_from_the_leaving_atom": 87}, {"atoms": "Si3–O12", "group": "OH", "length_ang": 1.772, "bond_order": 0.54, "charge": -0.86, "hydrogen_bonds_accepted": 1, "angle_from_the_leaving_atom": 86}], "imaginary_modes_counted_as_real_per_cm": ["16i"]}, {"point": "saddle 4", "what": "Between the two ends of its descents, Si3–N2 breaks.", "unstable_mode_per_cm": "61i", "that_mode_mostly_changes": ["N2–Si3"], "free_energy_at_25_C_kJ_per_mol": {"ωB97M-V": -0.9, "PBE0-D3(BJ)": 3.1, "r²SCAN-D4": -6.9, "LC-ωPBE-D3(BJ)": 0.4, "ωB97M-V in C-PCM": 1.3}, "energy_without_thermal_terms_by_ωB97M-V_kJ_per_mol": -63.1, "centre": "Si3", "centre's_charge": 2.02, "centre's_neighbours": [{"atoms": "Si3–N2", "group": "NH₂(C), which leaves", "length_ang": 3.42, "bond_order": 0, "charge": -0.7, "hydrogen_bonds_accepted": 0}, {"atoms": "Si3–F4", "group": "F", "length_ang": 1.637, "bond_order": 0.57, "charge": -0.58, "hydrogen_bonds_accepted": 1, "angle_from_the_leaving_atom": 167}, {"atoms": "Si3–F5", "group": "F", "length_ang": 1.625, "bond_order": 0.6, "charge": -0.59, "hydrogen_bonds_accepted": 0, "angle_from_the_leaving_atom": 68}, {"atoms": "Si3–F6", "group": "F", "length_ang": 1.676, "bond_order": 0.55, "charge": -0.63, "hydrogen_bonds_accepted": 0, "angle_from_the_leaving_atom": 99}, {"atoms": "Si3–O9", "group": "O(P)", "length_ang": 1.797, "bond_order": 0.49, "charge": -0.97, "hydrogen_bonds_accepted": 0, "angle_from_the_leaving_atom": 76}, {"atoms": "Si3–O12", "group": "OH", "length_ang": 1.67, "bond_order": 0.69, "charge": -0.87, "hydrogen_bonds_accepted": 1, "angle_from_the_leaving_atom": 69}], "other_imaginary_modes_counted_as_real_per_cm": ["10i"]}, {"point": "the products' complex", "molecules": "SiH₃PO₅F₃⁻ + CH₆N⁺ + 2 H₂O", "free_energy_at_25_C_kJ_per_mol": {"ωB97M-V": -93.5, "PBE0-D3(BJ)": -91.4, "r²SCAN-D4": -100.1, "LC-ωPBE-D3(BJ)": -94.2, "ωB97M-V in C-PCM": -94.7}, "energy_without_thermal_terms_by_ωB97M-V_kJ_per_mol": -171.2, "centre": "Si3", "centre's_charge": 2.02, "centre's_neighbours": [{"atoms": "Si3–N2", "group": "NH₃(C), which leaves", "length_ang": 3.994, "bond_order": 0, "charge": -0.47, "hydrogen_bonds_accepted": 0}, {"atoms": "Si3–F4", "group": "F", "length_ang": 1.641, "bond_order": 0.58, "charge": -0.6, "hydrogen_bonds_accepted": 0}, {"atoms": "Si3–F5", "group": "F", "length_ang": 1.691, "bond_order": 0.53, "charge": -0.64, "hydrogen_bonds_accepted": 0}, {"atoms": "Si3–F6", "group": "F", "length_ang": 1.632, "bond_order": 0.59, "charge": -0.6, "hydrogen_bonds_accepted": 0}, {"atoms": "Si3–O9", "group": "O(P)", "length_ang": 1.764, "bond_order": 0.52, "charge": -0.99, "hydrogen_bonds_accepted": 0}, {"atoms": "Si3–O13", "group": "OH", "length_ang": 1.666, "bond_order": 0.7, "charge": -0.88, "hydrogen_bonds_accepted": 1}]}], "barrier": {"at_25_C_kJ_per_mol": {"ωB97M-V": 64.4, "PBE0-D3(BJ)": 62.9, "r²SCAN-D4": 64.0, "LC-ωPBE-D3(BJ)": 68.7, "ωB97M-V in C-PCM": 66.0}, "range_over_the_methods_kJ_per_mol": 5.8, "that_range_as_percent_of_ωB97M-V's_barrier": 9, "by_ωB97M-V_it_runs": "from intermediate 3 to saddle 4", "its_parts_by_ωB97M-V_kJ_per_mol": {"energy_in_a_vacuum": 78.5, "the_continuum": 9.8, "zero_point_energy": -16.1, "thermal_enthalpy": 3.6, "minus_T_times_entropy": -11.3}, "the_same_rise_by_the_structures'_B3LYP-D4_kJ_per_mol": 77.9}, "rates": [{"celsius": 25, "barrier_by_ωB97M-V_kJ_per_mol": 64.4, "log10_of_the_rate_per_second_with_1_mol_per_L_of_etchant": {"ωB97M-V": 1.5, "PBE0-D3(BJ)": 1.8, "r²SCAN-D4": 1.6, "LC-ωPBE-D3(BJ)": 0.8, "ωB97M-V in C-PCM": 1.2}}, {"celsius": 80, "barrier_by_ωB97M-V_kJ_per_mol": 63.0, "log10_of_the_rate_per_second_with_1_mol_per_L_of_etchant": {"ωB97M-V": 3.6, "PBE0-D3(BJ)": 3.7, "r²SCAN-D4": 3.5, "LC-ωPBE-D3(BJ)": 2.9, "ωB97M-V in C-PCM": 3.3}}, {"celsius": 160, "barrier_by_ωB97M-V_kJ_per_mol": 61.1, "log10_of_the_rate_per_second_with_1_mol_per_L_of_etchant": {"ωB97M-V": 5.6, "PBE0-D3(BJ)": 5.6, "r²SCAN-D4": 5.5, "LC-ωPBE-D3(BJ)": 5.0, "ωB97M-V in C-PCM": 5.4}}], "another_path": {"mechanism": "associative: the centre takes a new group, and the bond breaks afterwards", "points": ["the reactants' complex", "held point 1", "intermediate 1", "saddle 1", "intermediate 2", "saddle 2", "intermediate 3", {"point": "saddle 5", "what": "Between the two ends of its descents, Si3–N2 breaks and H23 moves from O10 to N2.", "unstable_mode_per_cm": "169i", "that_mode_mostly_changes": ["N2–Si3", "N2–H23"], "free_energy_at_25_C_kJ_per_mol": {"ωB97M-V": 7.1, "PBE0-D3(BJ)": 12.3, "r²SCAN-D4": -0.8, "LC-ωPBE-D3(BJ)": 8.8, "ωB97M-V in C-PCM": 9.4}, "energy_without_thermal_terms_by_ωB97M-V_kJ_per_mol": -69.7, "centre": "Si3", "centre's_charge": 2.0, "centre's_neighbours": [{"atoms": "Si3–N2", "group": "NH₂(C), which leaves", "length_ang": 2.68, "bond_order": 0.14, "charge": -0.68, "hydrogen_bonds_accepted": 1}, {"atoms": "Si3–F4", "group": "F", "length_ang": 1.66, "bond_order": 0.56, "charge": -0.59, "hydrogen_bonds_accepted": 1, "angle_from_the_leaving_atom": 81}, {"atoms": "Si3–F5", "group": "F", "length_ang": 1.654, "bond_order": 0.56, "charge": -0.61, "hydrogen_bonds_accepted": 0, "angle_from_the_leaving_atom": 76}, {"atoms": "Si3–F6", "group": "F", "length_ang": 1.625, "bond_order": 0.59, "charge": -0.6, "hydrogen_bonds_accepted": 0, "angle_from_the_leaving_atom": 173}, {"atoms": "Si3–O11", "group": "O(P)", "length_ang": 1.703, "bond_order": 0.58, "charge": -0.98, "hydrogen_bonds_accepted": 0, "angle_from_the_leaving_atom": 89}, {"atoms": "Si3–O12", "group": "OH₂", "length_ang": 1.784, "bond_order": 0.5, "charge": -0.7, "hydrogen_bonds_accepted": 0, "angle_from_the_leaving_atom": 80}], "other_changing_bonds": [{"atoms": "N2–H23", "length_ang": 1.858, "bond_order": 0.07}]}, "the products' complex"], "barrier_at_25_C_kJ_per_mol": {"ωB97M-V": 72.4, "PBE0-D3(BJ)": 72.2, "r²SCAN-D4": 70.1, "LC-ωPBE-D3(BJ)": 77.1, "ωB97M-V in C-PCM": 74.1}}, "other_minima": [{"point": "intermediate 5", "what": "an adduct", "molecules": "SiCH₆NOF₃ + H₃PO₄ + 2 H₂O", "free_energy_at_25_C_kJ_per_mol": {"ωB97M-V": -44.1, "PBE0-D3(BJ)": -44.5, "r²SCAN-D4": -50.4, "LC-ωPBE-D3(BJ)": -46.2, "ωB97M-V in C-PCM": -33.3}, "energy_without_thermal_terms_by_ωB97M-V_kJ_per_mol": -123.9, "centre": "Si3", "centre's_charge": 2.02, "centre's_neighbours": [{"atoms": "Si3–N2", "group": "NH₂(C), which leaves", "length_ang": 1.93, "bond_order": 0.46, "charge": -0.63, "hydrogen_bonds_accepted": 0}, {"atoms": "Si3–F4", "group": "F", "length_ang": 1.625, "bond_order": 0.61, "charge": -0.59, "hydrogen_bonds_accepted": 0, "angle_from_the_leaving_atom": 88}, {"atoms": "Si3–F5", "group": "F", "length_ang": 1.668, "bond_order": 0.56, "charge": -0.62, "hydrogen_bonds_accepted": 0, "angle_from_the_leaving_atom": 178}, {"atoms": "Si3–F6", "group": "F", "length_ang": 1.637, "bond_order": 0.58, "charge": -0.58, "hydrogen_bonds_accepted": 1, "angle_from_the_leaving_atom": 87}, {"atoms": "Si3–O13", "group": "OH", "length_ang": 1.661, "bond_order": 0.7, "charge": -0.86, "hydrogen_bonds_accepted": 1, "angle_from_the_leaving_atom": 88}]}], "net_reaction": {"about": "That bond's reaction with the neutral reagent, between separate molecules in the continuum with no explicit water, each at 1 mol/L but for water, which is pure. Against eight measured equilibria, ωB97M-V's net reactions are 28 kJ/mol (109%) too favourable for the four in which HF replaces a borate's OH, and 6 (47%) off on average for the rest.", "smiles": "CN[Si](F)(F)F + O=P(O)(O)O >> CN + O=P(O)(O)O[Si](F)(F)F", "free_energy_at_25_C_kJ_per_mol": {"ωB97M-V": -14.0, "PBE0-D3(BJ)": -12.5, "r²SCAN-D4": -17.3, "LC-ωPBE-D3(BJ)": -10.9, "CCSD(T)": -17.5, "ωB97M-V in C-PCM": -13.7}, "energy_without_thermal_terms_by_ωB97M-V_kJ_per_mol": -19.9}, "other_saddles_or_held_points": {"about": "These are the structures' own B3LYP-D4 energies, with no thermal terms, above the reactants' complex. None is on the paths above.", "list": [{"between": ["intermediate 5", "intermediate 3"], "is_a_saddle": true, "energy_kJ_per_mol": -52.7, "changing_bonds_ang": ["Si–O 2.94", "O–H 1.04", "O–H 1.50"]}, {"between": ["the products' complex", "intermediate 2"], "is_a_saddle": true, "energy_kJ_per_mol": -8.7, "changing_bonds_ang": ["N–Si 2.83", "N–H 2.10", "O–H 1.03", "O–H 1.55"]}, {"between": ["the reactants' complex", "intermediate 2"], "is_a_saddle": true, "energy_kJ_per_mol": 3.9, "changing_bonds_ang": ["Si–O 2.54"]}, {"between": ["the reactants' complex", "intermediate 5"], "is_a_saddle": false, "energy_kJ_per_mol": 5.5, "changing_bonds_ang": ["Si–O 3.37"]}]}, "starts_in_the_search": 7811, "series": ["SiF₃ bound to N, in which what changes is the group that leaves", "SiF₃–NHCH₃ with each etchant"], "structures_ang": {"the separate cluster": ["C -0.523 1.224 -0.554", "N -0.213 -0.210 -0.536", "Si 0.523 -1.045 0.690", "F 2.079 -0.759 0.933", "F -0.122 -0.730 2.115", "F 0.427 -2.613 0.435", "H -1.557 1.390 -0.894", "H 0.160 1.780 -1.216", "H -0.431 1.644 0.458", "H -0.342 -0.680 -1.432"], "the reactants' complex": ["C 2.038 0.403 -2.004", "N 0.722 0.094 -1.413", "Si -0.264 -1.146 -1.940", "F -1.733 -0.985 -1.356", "F -0.368 -1.147 -3.529", "F 0.163 -2.639 -1.568", "O -1.914 -0.005 1.757", "P -0.839 1.111 1.897", "O 0.528 0.720 1.451", "O -0.919 1.490 3.438", "O -1.401 2.375 1.167", "O -1.131 -2.429 1.729", "O 1.498 -1.838 1.573", "O -0.814 2.550 -1.337", "H 2.300 1.447 -1.782", "H 2.000 0.286 -3.096", "H 2.832 -0.251 -1.609", "H -1.193 2.444 0.166", "H -1.592 -0.989 1.741", "H 1.950 -2.021 0.736", "H -0.299 2.186 3.718", "H -1.462 -2.906 0.952", "H -0.146 -2.364 1.610", "H 0.697 0.275 -0.398", "H 1.247 -0.885 1.528", "H -0.306 1.725 -1.522", "H -1.596 2.501 -1.910"], "held point 1": ["C -1.726 0.471 3.005", "N -1.007 -0.156 1.880", "Si -1.384 -1.643 1.220", "F -2.491 -1.671 0.073", "F -1.897 -2.647 2.340", "F -0.109 -2.324 0.536", "O 1.774 -1.088 -1.350", "P 1.555 0.442 -0.953", "O 2.177 1.223 -2.145", "O 2.529 0.784 0.218", "O 0.120 0.715 -0.658", "O 1.819 -0.137 2.519", "O -1.533 0.529 -2.841", "O 0.702 1.236 -4.229", "H -1.983 -0.288 3.757", "H -1.073 1.216 3.483", "H -2.652 0.970 2.678", "H -0.681 0.513 1.171", "H 1.216 -1.709 -0.847", "H 1.615 1.220 -3.013", "H 2.258 0.437 1.144", "H 0.837 -0.209 2.445", "H 1.978 0.485 3.245", "H -1.805 -0.393 -2.964", "H -1.025 0.536 -1.994", "H 0.956 0.552 -4.869", "H -0.168 0.938 -3.851"], "intermediate 1": ["C -2.994 -0.209 -1.504", "N -2.413 -0.121 -0.156", "Si -1.143 0.941 0.345", "F -1.219 2.574 0.434", "F -1.630 0.826 1.957", "F -0.577 1.095 -1.266", "O 1.172 -1.658 -0.571", "P 1.597 -0.524 0.377", "O 2.242 -1.156 1.629", "O 2.670 0.350 -0.305", "O 0.385 0.315 0.815", "O 1.849 1.942 -2.085", "O 2.932 0.348 3.561", "O -1.107 -2.594 -0.192", "H -3.747 -1.010 -1.524", "H -2.219 -0.455 -2.243", "H -3.482 0.728 -1.822", "H -3.123 -0.251 0.563", "H -1.437 -3.059 -0.977", "H 2.524 -0.526 2.399", "H 2.373 0.995 -1.069", "H 2.060 1.652 -2.987", "H 0.887 1.778 -1.974", "H 3.637 0.965 3.304", "H 2.193 0.915 3.838", "H -1.649 -1.751 -0.127", "H 0.220 -2.110 -0.420"], "saddle 1": ["C 1.841 1.014 -1.057", "N 1.931 -0.190 -0.213", "Si 0.912 -0.583 1.138", "F 2.088 -1.633 1.747", "F -0.156 -1.826 1.082", "F 0.919 0.238 2.568", "O -2.153 2.014 -0.290", "P -1.845 0.529 0.201", "O -2.290 -0.395 -0.877", "O -0.353 0.524 0.559", "O -2.679 0.271 1.506", "O 1.320 -1.988 -2.114", "O -0.909 -1.378 -2.816", "O -1.519 1.108 3.670", "H 0.881 1.041 -1.589", "H 2.644 0.984 -1.807", "H 1.940 1.947 -0.480", "H 2.904 -0.432 -0.030", "H -1.863 2.718 0.317", "H -2.271 0.633 2.365", "H 1.583 -1.364 -1.340", "H 1.318 -2.893 -1.758", "H 0.196 -1.688 -2.460", "H -1.429 -0.963 -2.048", "H -0.839 -0.701 -3.510", "H -0.585 0.945 3.436", "H -1.586 2.068 3.800"], "intermediate 2": ["C 2.105 -0.946 1.222", "N 1.706 0.458 0.940", "Si 1.362 0.958 -0.885", "F 2.895 0.558 -1.233", "F 1.128 1.502 -2.458", "F 0.980 2.429 -0.309", "O -1.853 -0.808 -2.317", "P -1.321 -0.520 -0.877", "O -1.989 0.596 -0.156", "O 0.225 -0.239 -1.024", "O -1.447 -1.919 -0.201", "O -0.859 0.789 2.333", "O -1.096 0.967 -4.027", "O -1.159 -1.914 2.352", "H 3.040 -1.173 0.697", "H 2.247 -1.079 2.302", "H 1.315 -1.620 0.873", "H 0.861 0.675 1.501", "H -1.613 -0.101 -3.016", "H 2.431 1.083 1.312", "H -1.068 -0.944 2.532", "H -1.185 1.451 2.961", "H -1.971 -2.187 2.807", "H -0.295 1.302 -3.576", "H -1.695 1.728 -4.085", "H -1.394 0.891 1.510", "H -1.349 -1.936 0.822"], "saddle 2": ["C 2.023 1.238 -0.266", "N 2.199 -0.233 -0.396", "Si 0.848 -1.410 0.313", "F 1.934 -2.597 0.024", "F -0.289 -2.536 0.739", "F 1.073 -0.831 1.819", "O -2.011 1.071 -1.355", "P -1.800 -0.382 -0.809", "O -2.233 -1.405 -1.786", "O -0.267 -0.440 -0.472", "O -2.573 -0.517 0.555", "O 0.306 -2.531 -2.414", "O -1.256 2.835 0.388", "O -1.330 0.915 2.413", "H 1.167 1.554 -0.871", "H 2.931 1.747 -0.611", "H 1.838 1.487 0.786", "H 3.089 -0.496 0.043", "H -1.712 1.810 -0.715", "H -2.186 0.015 1.315", "H 2.331 -0.462 -1.389", "H 0.322 -3.488 -2.269", "H -0.638 -2.282 -2.327", "H -1.205 2.267 1.191", "H -0.343 3.117 0.219", "H -1.736 1.083 3.278", "H -0.483 0.472 2.598"], "intermediate 3": ["C 1.713 1.720 -0.179", "N 2.088 0.287 -0.066", "Si 0.769 -1.061 0.354", "F 2.051 -2.104 0.620", "F -0.347 -2.286 0.712", "F 0.764 -0.507 1.950", "O -2.244 1.615 0.741", "P -2.014 0.268 -0.025", "O -2.700 0.296 -1.343", "O -0.494 0.029 -0.137", "O -2.582 -0.858 0.947", "O 0.833 -1.601 -1.424", "O -1.122 -1.195 -3.007", "O -0.682 1.700 2.820", "H 1.051 1.856 -1.040", "H 2.619 2.326 -0.309", "H 1.190 2.031 0.732", "H 2.807 0.202 0.660", "H -1.688 1.697 1.590", "H -1.984 -1.637 0.996", "H 2.563 0.008 -0.930", "H 1.218 -2.474 -1.602", "H 0.037 -1.438 -2.065", "H -1.761 -0.621 -2.511", "H -0.839 -0.671 -3.773", "H -1.133 1.495 3.654", "H -0.113 0.923 2.636"], "saddle 3": ["C -0.491 2.440 -1.175", "N 0.295 1.221 -1.482", "Si 1.458 0.447 -0.127", "F 2.427 -0.317 1.048", "F 1.469 1.883 0.729", "F 2.805 0.910 -1.026", "O -2.407 -0.979 0.796", "P -0.894 -1.274 0.973", "O -0.051 -0.014 0.765", "O -0.809 -1.762 2.444", "O -0.412 -2.346 -0.023", "O 1.343 -1.074 -1.071", "O 1.595 -1.607 3.304", "O -3.090 -0.104 -1.521", "H 0.190 3.277 -0.985", "H -1.101 2.260 -0.283", "H -1.146 2.683 -2.023", "H 0.874 1.403 -2.308", "H -0.355 0.487 -1.781", "H 1.674 -1.033 4.083", "H 0.140 -1.728 2.847", "H 2.194 -1.514 -1.214", "H -2.678 -0.635 -0.132", "H 2.003 -1.102 2.565", "H 0.453 -1.891 -0.598", "H -2.954 0.855 -1.587", "H -2.533 -0.485 -2.219"], "intermediate 4": ["C -0.466 2.425 -1.215", "N 0.319 1.202 -1.503", "Si 1.476 0.431 -0.138", "F 2.430 -0.312 1.067", "F 1.474 1.876 0.708", "F 2.835 0.901 -1.020", "O -2.422 -0.951 0.806", "P -0.913 -1.244 0.995", "O -0.054 -0.009 0.756", "O -0.826 -1.722 2.466", "O -0.453 -2.356 0.012", "O 1.362 -1.083 -1.051", "O 1.568 -1.558 3.324", "O -3.095 -0.107 -1.516", "H 0.216 3.263 -1.030", "H -1.081 2.257 -0.324", "H -1.116 2.661 -2.069", "H 0.904 1.372 -2.328", "H -0.330 0.465 -1.798", "H 1.645 -0.970 4.092", "H 0.127 -1.682 2.871", "H 2.217 -1.514 -1.196", "H -2.691 -0.617 -0.129", "H 1.983 -1.071 2.577", "H 0.373 -1.972 -0.541", "H -2.921 0.844 -1.604", "H -2.561 -0.526 -2.211"], "saddle 4": ["C -0.817 2.405 -1.512", "N -0.001 1.383 -2.166", "Si 2.044 0.261 0.336", "F 2.720 -0.277 1.727", "F 1.733 1.850 0.464", "F 3.529 0.604 -0.362", "O -2.129 -0.431 0.869", "P -0.726 -1.053 0.983", "O 0.391 -0.016 0.984", "O -0.756 -1.826 2.319", "O -0.509 -2.017 -0.232", "O 1.756 -0.952 -0.776", "O 1.469 -2.067 3.507", "O -3.201 -0.092 -1.393", "H -0.314 3.383 -1.577", "H -0.926 2.163 -0.445", "H -1.834 2.523 -1.935", "H 0.038 1.549 -3.172", "H -0.418 0.460 -2.045", "H 1.426 -1.747 4.423", "H 0.148 -1.941 2.821", "H 2.452 -1.112 -1.431", "H -2.530 -0.267 -0.076", "H 2.043 -1.432 3.037", "H 0.379 -1.809 -0.663", "H -3.356 0.848 -1.580", "H -2.610 -0.392 -2.104"], "the products' complex": ["C 1.198 0.042 -3.693", "N -0.247 0.166 -3.381", "Si 0.368 -1.759 0.064", "F -0.843 -1.496 -1.012", "F 0.297 -3.412 -0.287", "F 1.895 -1.704 -0.509", "O -0.574 1.736 -1.164", "P -0.353 1.268 0.230", "O 0.472 -0.028 0.390", "O 0.429 2.368 1.040", "O -1.749 1.040 0.940", "O 0.734 1.708 3.543", "O 0.063 -2.033 1.678", "O -1.208 -0.208 3.210", "H 1.327 -0.609 -4.567", "H 1.709 -0.390 -2.825", "H 1.599 1.041 -3.904", "H -0.769 0.567 -4.170", "H -0.406 0.779 -2.537", "H -0.667 -0.747 -3.169", "H 0.577 2.154 2.023", "H 0.472 2.411 4.157", "H 0.027 1.022 3.611", "H -0.758 -0.972 2.768", "H -0.046 -2.968 1.911", "H -1.868 -0.579 3.815", "H -1.679 0.602 1.841"], "saddle 5": ["C 1.686 -1.717 -1.086", "N 1.105 -0.439 -1.541", "Si -1.366 0.356 -0.872", "F -0.678 1.834 -1.184", "F -1.465 0.041 -2.493", "F -2.911 0.805 -0.642", "O -0.034 1.976 2.549", "P 0.281 0.671 1.750", "O 0.497 -0.477 2.667", "O 1.529 1.028 0.843", "O -0.884 0.408 0.760", "O -1.544 -1.401 -0.623", "O -0.667 3.857 0.863", "O -0.769 -2.575 1.430", "H 0.879 -2.435 -0.893", "H 2.375 -2.153 -1.827", "H 2.235 -1.561 -0.146", "H 0.596 -0.597 -2.413", "H -0.259 2.770 1.952", "H -0.687 3.351 0.029", "H 1.859 0.195 -1.827", "H -1.637 -1.995 -1.386", "H 1.429 0.629 -0.057", "H 0.025 4.526 0.738", "H -0.259 -1.907 1.958", "H -1.205 -1.920 0.248", "H -0.132 -3.271 1.203"], "intermediate 5": ["C 0.235 -2.092 2.137", "N 0.677 -1.809 0.744", "Si 2.039 -0.469 0.471", "F 3.002 -1.305 1.479", "F 3.227 0.666 0.186", "F 2.071 -0.954 -1.092", "O -1.689 0.712 1.266", "P -2.506 0.404 -0.050", "O -3.882 -0.016 0.281", "O -2.513 1.714 -0.929", "O -1.691 -0.685 -0.839", "O -0.125 2.672 -1.601", "O 0.952 0.663 1.014", "O -0.097 0.119 -2.670", "H 1.083 -2.480 2.714", "H -0.130 -1.168 2.597", "H -0.572 -2.837 2.122", "H 1.007 -2.686 0.326", "H -0.151 -1.549 0.186", "H 1.281 1.575 1.057", "H -1.620 2.114 -1.150", "H -1.065 -0.362 -1.594", "H 0.490 2.786 -0.858", "H -0.693 0.709 1.175", "H 0.021 1.066 -2.428", "H -0.105 3.511 -2.090", "H 0.754 -0.301 -2.454"]}, "run_times": ["search by a learned potential (OrbMol-v2) plus a model of solvation (27 atoms): 1,040 s on 32 vCPUs (Intel Xeon).", "convergence of saddles, with the descents to their ends, by B3LYP-D4 in C-PCM water, in PySCF, 10 runs (27 atoms): 428 to 925 s each on 8 vCPUs (AMD EPYC, Intel Xeon).", "relaxation of the lowest candidates by B3LYP-D4 in C-PCM water, in PySCF, 9 runs (27 atoms): 192 to 818 s each on 8 vCPUs (AMD EPYC, Intel Xeon).", "vibrations by B3LYP-D4 in C-PCM water, in PySCF, 14 runs (27 atoms): 513 to 1,036 s each on 32 vCPUs (AMD EPYC, Intel Xeon).", "def2-TZVPD single points in PySCF, in four functionals in SMD water, and in ωB97M-V also in C-PCM and a vacuum, 18 runs (27 atoms): 498 to 1,237 s each on 8 vCPUs (AMD EPYC, Intel Xeon).", "search by a learned potential (OrbMol-v2) plus a model of solvation, 3 runs (7 to 10 atoms): 16 to 240 s each on 4 vCPUs (AMD EPYC).", "relaxation of the lowest candidates by B3LYP-D4 in C-PCM water, in PySCF, 5 runs (7 to 17 atoms): 12 to 437 s each on 4 vCPUs (AMD EPYC).", "vibrations by B3LYP-D4 in C-PCM water, in PySCF, 3 runs (7 to 10 atoms): 26 to 120 s each on 4 vCPUs (AMD EPYC).", "search by a learned potential (OrbMol-v2) plus a model of solvation, 2 runs (11 to 17 atoms): 78 to 428 s each on 16 vCPUs (Intel Xeon).", "vibrations by B3LYP-D4 in C-PCM water, in PySCF, 2 runs (11 to 17 atoms): 85 to 212 s each on 16 vCPUs (AMD EPYC).", "def2-TZVPD single points in PySCF, in four functionals in SMD water, and in ωB97M-V also in C-PCM and a vacuum, 5 runs (7 to 17 atoms): 30 to 200 s each on 4 vCPUs (AMD EPYC)."]}